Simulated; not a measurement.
{"formula": "CuZn2AlTe4", "space_group": "I-42m", "property": "Bader charges", "method": {"name": "r²SCAN+rVV10, with Bader's analysis of the density", "program": "our DFT code", "known_error": "In our tests on over 100 crystals, our DFT code's and VASP's mean charges of an element differed by 0.01 e in the median, and by about 0.3 e at most, in perchlorates, where our DFT code's match a calculation with all the electrons."}, "notes": ["A Bader charge is not an oxidation state: in a salt it's usually smaller, and in an alloy it also counts how the atoms share the space.", "Our own script averages the atoms' charges, and gives any maximum of the density on a bond between two like atoms of a non-metal or metalloid to those atoms.", "The values leave out spin–orbit coupling.", "The remaining notes are on the crystal's structure and ground state.", "r²SCAN+rVV10 puts Cu's and Ag's filled d levels too high, so such a compound's gap is typically 0.6 to 1.1 eV too narrow, and can close.", "With spin–orbit coupling a gap in r²SCAN+rVV10 is usually too narrow, so it needn't be nearer the real one than the gap without."], "values": {"mean_charges_e": {"Cu": 0.22, "Zn": 0.58, "Al": 1.99, "Te": -0.84}, "mean_basin_volumes_Å3": {"Cu": 17.0, "Zn": 16.8, "Al": 8.6, "Te": 40.4}}, "structure": {"cell": {"a": 6.048, "c": 12.057}, "sites": [["Cu", "2a", 0, 0, 0], ["Zn", "4d", 0, 0.5, 0.25], ["Al", "2b", 0, 0, 0.5], ["Te", "8i", 0.2457, 0.2457, 0.1226]], "relaxed_in": "r²SCAN+rVV10", "starting_structure": "a calculated one from the Alexandria database"}, "ground_state": {"method": "r²SCAN+rVV10", "program": "our DFT code", "energy_above_hull_meV_per_atom": 0, "magnetic_order": "none"}, "run_times": {"this_property": ["Our DFT code, r²SCAN+rVV10 single point with Bader charges (8 atoms, 200 k-points): 33 s on 4 vCPUs (AMD EPYC)."]}}